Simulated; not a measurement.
{"formula": "HgAl2GeI8", "space_group": "C2/m", "property": "electric field gradients and quadrupole couplings", "method": {"name": "r²SCAN+rVV10", "program": "dft", "known_error": "These runs use's own PAW data, which differ from the ground state's."}, "notes": ["The gradients are for atoms at rest. Vzz is the tensor's principal value of largest size. A coupling is the size of eQVzz/h, for the isotope's tabulated quadrupole moment Q (Stone, IAEA, INDC(NDS)-0833, 2021). A site's number counts its element's sites in the structure's order.", "Spin–orbit coupling is left out, which can move the gradients at and beside Hg and I. In our tests it moved some heavy elements' by next to nothing, and Bi's in Bi₂Se₃ by over half.", "We haven't compared a gradient at Hg with measurement, so the known error doesn't cover it.", "The remaining notes are on the crystal's structure and ground state.", "The gap of a halide in r²SCAN+rVV10 is typically 25 to 35% too narrow, by our tests."], "caution": "Some of these results are doubtful; see the notes after them.", "values": {"sites": {"Hg": {"Vzz_1e21_V_per_m2": 3.99, "asymmetry": 0.69, "Vzz_axis": "at 88° to its shortest bond (to I)", "isotope": "201Hg", "quadrupole_coupling_size_MHz": 37.3, "highest_NQR_line_MHz": 20.1}, "Al": {"Vzz_1e21_V_per_m2": -1.43, "asymmetry": 0.34, "isotope": "27Al", "quadrupole_coupling_size_MHz": 5.08, "highest_NQR_line_MHz": 1.49}, "Ge": {"Vzz_1e21_V_per_m2": -0.28, "asymmetry": 0.12, "isotope": "73Ge", "quadrupole_coupling_size_MHz": 1.31, "highest_NQR_line_MHz": 0.218}, "I1": {"Vzz_1e21_V_per_m2": 43.8, "asymmetry": 0.85, "isotope": "127I", "quadrupole_coupling_size_MHz": 729, "highest_NQR_line_MHz": 198}, "I2": {"Vzz_1e21_V_per_m2": 52.8, "asymmetry": 0.01, "isotope": "127I", "quadrupole_coupling_size_MHz": 878, "highest_NQR_line_MHz": 263}, "I3": {"Vzz_1e21_V_per_m2": 44.4, "asymmetry": 0.72, "isotope": "127I", "quadrupole_coupling_size_MHz": 739, "highest_NQR_line_MHz": 205}}}, "structure": {"cell": {"a": 11.922, "b": 8.192, "c": 10.384, "beta": 103.66}, "sites": [["Hg", "2a", 0, 0, 0], ["Al", "4i", 0.4011, 0, 0.7073], ["Ge", "2c", 0, 0, 0.5], ["I", "4i", 0.2491, 0, 0.4858], ["I", "4i", 0.3186, 0, 0.9069], ["I", "8j", 0.0402, 0.2557, 0.715]], "relaxed_in": "r²SCAN+rVV10", "starting_structure": "a calculated one from the Alexandria database"}, "ground_state": {"method": "r²SCAN+rVV10", "program": "dft", "energy_above_hull_meV_per_atom": 91, "magnetic_order": "none"}, "notes_on_the_results": {"notes": ["Where the asymmetry is near 1, Vzz's sign and axis say little.", "The remaining notes are on the crystal's structure and ground state.", "The crystal's relaxation moved far from the starting structure.", "The crystal's strongest bonds, judged by their lengths, formed layers before its relaxation, and now form a three-dimensional network."]}, "run_times": {"this_property": ["r²SCAN+rVV10 single point with electric field gradients (12 atoms, 75 k-points): 32 s on 4 vCPUs (Intel Xeon)."]}}